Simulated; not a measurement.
{"formula": "NaHf2(AsO4)3", "space_group": "R-3c", "property": "point defect", "of": {"defect": "N on O's site", "site": ["O", "36f", 0.0111, 0.1923, 0.1902]}, "method": {"name": "HSE06 supercell at one k-point, with the atoms held where r²SCAN left them after a search in PBEsol, and corrected for its size", "program": "VASP 6.6.1, with our DFT code for the band gap and the permittivities, and pydefect 0.10.1 for the correction"}, "notes": ["Charges from +1 to −1 were calculated, in a supercell of 108 atoms whose images lie 9.3 Å apart. There, at one mean-value k-point, away from Γ, VASP relaxed eleven defect structures with PBEsol, and then, with r²SCAN, the best at each charge that the defect held. A relaxation stops, often at its first step in the second functional, once it is predicted to gain under 4 meV more in the first or 8 meV in the second, and that gain is counted. One that runs out of steps may have up to 50 meV left. The size correction (after Kumagai and Oba) uses a static permittivity of 8.4 to 9.5 by axis. Of two sites it is on the one that is lowest at a charge of −1, by 0.08 eV in PBEsol. Its other charges were started only there, and on another site its levels may differ.", "VASP then ran HSE06 on three of the defect's structures and on the perfect cell, with the atoms held. Those are the states that were stable in r²SCAN or might become so, and the hybrid hasn't tested any other charge. The valence-band top is the perfect cell's highest level, moved by r²SCAN's step from its k-point to the true top, and the gap of 6.2 eV is HSE06's by our DFT code. These values leave out spin–orbit coupling, which hardly changes the ground state's gap.", "Each charge's spin was chosen at a k-point that splits degenerate levels, and in PBEsol unless another came close there, so a higher one may be the true one. Only the nearest neighbours are listed, so longer bonds may be left out.", "The remaining notes are on the crystal's structure and ground state.", "The gap in r²SCAN is typically 20 to 30% too narrow, by our tests."], "caution": "Some of these results are doubtful; see the notes after them.", "values": {"host_band_gap_eV": 6.2, "stable_charges": [1, 0, -1], "transition_levels": [{"charges": "+1/0", "above_valence_band_eV": 1.58, "below_conduction_band_eV": 4.61}, {"charges": "0/-1", "above_valence_band_eV": 2.67, "below_conduction_band_eV": 3.52}]}, "structure": {"cell": {"a": 9.168, "c": 22.932}, "sites": [["Na", "6b", 0, 0, 0], ["Hf", "12c", 0, 0, 0.1426], ["As", "18e", 0.2909, 0, 0.25], ["O", "36f", 0.0111, 0.1923, 0.1902], ["O", "36f", 0.0227, 0.1838, 0.9166]], "relaxed_in": "r²SCAN", "starting_structure": "a calculated one from the Materials Cloud three-dimensional crystals database, as copied in the data set Massive Atomic Diversity"}, "ground_state": {"method": "r²SCAN", "program": "our DFT code", "energy_above_hull_meV_per_atom": 0, "magnetic_order": "none"}, "notes_on_the_results": {"notes": ["As the Fermi level rises through the gap, the defect's charge goes from +1 to 0, then −1. (+1/0) lies 1.58 eV above the valence-band top and 4.61 eV below the conduction-band bottom. (0/−1) lies 2.67 eV above the valence-band top and 3.52 eV below the conduction-band bottom.", "Counting from the valence-band top, the study from r²SCAN's energies, in the same gap, has (+1/0) at 1.55 eV; (0/−1) at 2.63 eV.", "At a charge of −1, it has 1 As at 1.68 Å and 1 Hf at 1.94 Å, where O had 1 As at 1.67 Å and 1 Hf at 2.03 Å. At a charge of 0, with one unpaired electron and 83% of the atoms' spin on one N, it has 1 As at 1.75 Å and 1 Hf at 2.12 Å, where O had 1 As at 1.67 Å and 1 Hf at 2.03 Å. At a charge of +1, with two unpaired electrons and 83% of the atoms' spin on one N, it has 1 As at 1.85 Å and 1 Hf at 2.29 Å, where O had 1 As at 1.67 Å and 1 Hf at 2.03 Å.", "HSE06 often makes so wide a gap too narrow, by a few tenths of an eV or, in the widest, by over 2 eV, so levels may lie further from one edge or both than is given, and one just inside the true gap may be missed."], "on_the_method": {"known_error": "Only two deep acceptors' levels were checked, which were 0.06 and 0.13 eV deeper than measured."}}, "run_times": {"this_property": ["Our DFT code, HSE06 single point (36 atoms, 2×2×2 k-mesh): 71 s on 16 vCPUs (AMD EPYC).", "Our DFT code, r²SCAN single point with band energies (36 atoms, 50 k-points, bands at 4 k-points): 10 s on 16 vCPUs (AMD EPYC).", "Our DFT code, r²SCAN DFPT Γ-point phonons, permittivity and Born charges with their ground state (36 atoms, 16 k-points, further k-points of its own for the field's response): 96 s on 16 vCPUs (AMD EPYC).", "pydefect, finite-size charge corrections, 12 runs: 2 to 3 s each on 4 vCPUs, summing to 31 s.", "Its runs, timed or not, include those on the perfect crystal, and the semilocal search for the defect's structures."]}}